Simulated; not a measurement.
{"formula": "Y4O4S3", "space_group": "Amm2", "property": "Seebeck coefficient against doping and temperature", "of": {"carriers": "electrons"}, "method": {"name": "Boltzmann equation at a constant relaxation time, on HSE06's bands with spin–orbit coupling, as our own script fitted them to its levels and r²SCAN's", "program": "The DFT code and BoltzTraP2 26.3.1", "known_error": "In our only tests with gaps over 1 eV in r²SCAN, on three oxides and TiCoSb, whose gaps reach 2.2 eV, it fell short of all 14 measured coefficients, typically by a third. Our checks add no k-points between the lines that a note describes, so a value can occasionally be off by several times what they show, above all where many bands cross near an edge, as in a supercell."}, "notes": ["Each mass is that of one parabolic band with as many electrons and the same conductivity or Seebeck coefficient.", "While one sign of carrier conducts, the coefficient depends on how the relaxation time changes with energy, and not on its length. The second set of values has scattering in proportion to the density of states, which in doped crystals missed measurements by more, nearly always falling short, and sometimes had the wrong sign.", "The highest power factor is sought among the dopings of 10¹⁷ to 10²¹ per cm³ that give the coefficient the carriers' own sign, and leave the Fermi level within 0.5 eV of the gap.", "Doping only moves the Fermi level in the static crystal's bands, which is crude at 10²¹ per cm³. Phonon drag and polarons are left out, and whether the crystal can be so doped or so heated isn't calculated.", "The remaining notes are on the crystal's structure and ground state.", "The gap in r²SCAN is typically 20 to 30% too narrow, by our tests."], "caution": "Some of these results are doubtful; see the notes after them.", "structure": {"cell": {"a": 8.155, "b": 3.775, "c": 12.082}, "sites": [["Y", "2a", 0, 0, 0], ["Y", "2b", 0.5, 0, 0.0175], ["Y", "4c", 0.2358, 0, 0.6865], ["O", "2a", 0, 0, 0.5925], ["O", "2b", 0.5, 0, 0.6198], ["O", "4c", 0.2449, 0, 0.0854], ["S", "2a", 0, 0, 0.3172], ["S", "4c", 0.3683, 0, 0.3521]], "relaxed_in": "r²SCAN", "starting_structure": "a calculated one, made by putting other elements into a structure from the Materials Project or the Crystallography Open Database and relaxing it with the learned potential PET-OMat"}, "values": {"net_doping_per_cm3": [1e+18, 1e+19, 1e+20, 1e+21], "seebeck_coefficient_microvolt_per_K": {"300 K": [-488, -295, -134, -34], "600 K": [-597, -400, -214, -67], "900 K": [-654, -456, -263, -97]}, "seebeck_coefficient_with_scattering_by_density_of_states_microvolt_per_K": {"300 K": [null, null, -74, -21], "600 K": [-526, -330, -154, -43], "900 K": [-591, -394, -208, -66]}, "seebeck_coefficient_by_axis_microvolt_per_K": {"a": {"300 K": [-491, -297, -137, -35], "600 K": [-601, -404, -217, -69], "900 K": [-657, -459, -266, -98]}, "b": {"300 K": [null, null, null, -19], "600 K": [null, null, null, -39], "900 K": [-626, -428, -234, -64]}, "c": {"300 K": [-439, -243, null, null], "600 K": [null, null, null, null], "900 K": [null, null, null, null]}}, "conductivity_over_relaxation_time_1e18_per_ohm_m_s": {"300 K": [0.072, 0.71, 6.8, 56], "600 K": [0.066, 0.66, 6.4, 56], "900 K": [0.062, 0.62, 6.1, 54]}, "conductivity_over_relaxation_time_by_axis_1e18_per_ohm_m_s": {"a": {"300 K": [0.19, 1.9, 18, 160], "600 K": [0.18, 1.8, 17, 160], "900 K": [0.17, 1.7, 17, 150]}, "b": {"300 K": [null, null, null, 9.5], "600 K": [null, null, null, 9.0], "900 K": [0.013, 0.13, 1.3, 8.3]}, "c": {"300 K": [0.0065, 0.062, null, null], "600 K": [null, null, null, null], "900 K": [null, null, null, null]}}, "fermi_level_above_the_conduction_band_bottom_eV": {"300 K": [-0.08, -0.02, 0.07, 0.3], "600 K": [-0.22, -0.1, 0.04, 0.29], "900 K": [-0.39, -0.21, -0.02, 0.28]}, "conductivity_mass_in_electron_masses": {"300 K": [0.39, 0.39, 0.42, 0.5], "600 K": [0.43, 0.43, 0.44, 0.51], "900 K": [0.45, 0.46, 0.46, 0.52]}, "seebeck_mass_in_electron_masses": {"300 K": [0.96, 0.98, 1.1, 1.1], "600 K": [1.1, 1.1, 1.2, 1.2], "900 K": [1.2, 1.2, 1.2, 1.2]}, "highest_power_factor_over_relaxation_time_1e10_W_per_m_K2_s": {"300 K": 13, "600 K": 34, "900 K": 57}, "doping_at_that_power_factor_per_cm3": {"300 K": 2e+20, "600 K": 3e+20, "900 K": 4e+20}, "seebeck_coefficient_at_that_power_factor_microvolt_per_K": {"300 K": -105, "600 K": -140, "900 K": -148}, "gap_of_these_bands_eV": 3.1}, "ground_state": {"method": "r²SCAN", "program": "dft", "energy_above_hull_meV_per_atom": 27, "magnetic_order": "none"}, "notes_on_the_results": {"notes": ["The bands are r²SCAN's, corrected by a fit to HSE06's own levels at 52 k-points. Near the edges the fit misses a point that is left out of it by about 5 meV, on average.", "The bands have a gap of 3.10 eV, against a gap of 2.42 eV in r²SCAN with spin–orbit coupling.", "Within 0.3 eV of their bottom, the conduction bands have minima at the zone-boundary point k = (0.5, 0, 0) (one valley). Here k is in the reciprocal axes of the conventional cell. Valleys with a barrier of under 15 meV between them count as one. Where two bands cross, the interpolation can make the crossing look like a valley.", "The sums count the calculated bands' states within 1.2 eV of the band edges, with BoltzTraP2's limit on the Fermi function's argument (fd._FD_XMAX) set to 60. For the second set, our script finds the mean squared velocity at each energy in bins of 0.005 meV, on up to eight randomly shifted k-meshes.", "BoltzTraP2 interpolated the bands from 1,702 k-points that symmetry leaves distinct, and misses further points near the edges by about 1 meV. The crystal's lattice planes lie up to 8.2 Å apart, so each k-point near a band edge was put on a line of 16 across the zone, at right angles to those planes. As a check, the sums were repeated with lines of half as many, and with a Fourier series that is smoother from one line to the next, each time with other random shifts. That changes the given tables of Seebeck coefficients and conductivities by 5% or less, with a coefficient's size taken as at least 86 μV/K and at most 500. Any that it changes by over 5%, or doesn't give, is null, as is an axis's coefficient wherever its conductivity is. So is any mass or power factor that rests on one, or itself changes by over 10%, or whose best doping isn't settled. The values along an axis are null wherever it conducts under 2% as well as the best, since the fit's errors of a few meV can exceed the bands' own dispersion along it.", "The values without an axis are for grains of all orientations side by side. It can conduct under 5% as well along c as it does at best, so the coefficient there is of little use."]}, "run_times": {"this_property": ["r²SCAN+SOC single point with band energies, 8 runs (11 atoms, 48 k-points): from 9 s (bands at 9 k-points) to 71 s (bands at 146 k-points) on 16 vCPUs (Intel Xeon), summing to 3.9 min.", "r²SCAN+SOC single point with band energies (11 atoms, 48 k-points, bands at 4 k-points): 19 s on 4 vCPUs (Intel Xeon).", "Gaussian-process model of a hybrid's correction to the bands, 3 runs: 3 to 4 s each on 4 vCPUs (Intel Xeon), summing to 10 s.", "HSE06+SOC single point with band energies, 2 runs (11 atoms, 24 k-points, light settings): 97 s (bands at 18 k-points) and 1.9 min (bands at 23 k-points) on 16 vCPUs (Intel Xeon).", "r²SCAN+SOC single point with band energies, 8 runs (11 atoms, 48 k-points): from 37 s (bands at 160 k-points) to 3.5 min (bands at 159 k-points) on 16 vCPUs (Intel Xeon), summing to 12 min.", "BoltzTraP2, band interpolation and Boltzmann transport, 3 runs (11 atoms, 14 bands): from 60 s to 1.8 min (both of those: 1,702 irreducible k-points) on 4 vCPUs (Intel Xeon), summing to 4.5 min.", "BoltzTraP2, band interpolation and search for valleys (11 atoms, 14 bands, 430 irreducible k-points): 18 s on 4 vCPUs (Intel Xeon).", "Together these used 5.6 vCPU-hours."]}}